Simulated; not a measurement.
{"formula": "Sr2CuGaO3S", "space_group": "P4/nmm", "property": "point defect", "of": {"defect": "Sr vacancy", "site": ["Sr", "2c", 0.25, 0.25, 0.4133]}, "method": {"name": "HSE06 supercell at one k-point, with the atoms held where r²SCAN left them after a search in PBEsol, and corrected for its size", "program": "VASP 6.6.1, with our DFT code for the band gap and the permittivities, and pydefect 0.10.1 for the correction"}, "notes": ["At a charge of 0 or above, the vacancy's holes can bond the anions around it in many ways. So further starting structures brought those anions together, or moved one towards the empty site. The most promising new structures, if any, were also relaxed in r²SCAN, and count where it finds them clearly lower. A still lower one isn't ruled out.", "The remaining notes are on the crystal's structure and ground state.", "r²SCAN puts Cu's and Ag's filled d levels too high, so such a compound's gap is typically 0.8 to 1.5 eV too narrow, and can close."], "caution": "Some of these results are doubtful; see the notes after them.", "structure": {"origin_choice": 2, "cell": {"a": 3.858, "c": 15.749}, "sites": [["Sr", "2c", 0.25, 0.25, 0.1843], ["Sr", "2c", 0.25, 0.25, 0.4133], ["Cu", "2a", 0.75, 0.25, 0], ["Ga", "2c", 0.25, 0.25, 0.6884], ["O", "2c", 0.25, 0.25, 0.5693], ["O", "4f", 0.75, 0.25, 0.2884], ["S", "2c", 0.25, 0.25, 0.9099]], "relaxed_in": "r²SCAN", "starting_structure": "a calculated one from the Materials Project"}, "values": {"host_band_gap_eV": 2.06, "stable_charges": null, "transition_levels": [{"charges": "0/-1", "above_valence_band_eV": null, "below_conduction_band_eV": null}, {"charges": "-1/-2", "above_valence_band_eV": null, "below_conduction_band_eV": null}]}, "ground_state": {"method": "r²SCAN", "program": "our DFT code", "energy_above_hull_meV_per_atom": 15, "magnetic_order": "none"}, "notes_on_the_results": {"notes": ["Charges from +2 to −2 were calculated, in a supercell of 128 atoms whose images lie 10.9 Å apart. There, at one mean-value k-point, away from Γ, VASP relaxed 27 defect structures with PBEsol, and then, with r²SCAN, the best at each charge that the defect held. A relaxation stops, often at its first step in the second functional, once it is predicted to gain under 4 meV more in the first or 8 meV in the second, and that gain is counted. One that runs out of steps may have up to 50 meV left. The size correction (after Kumagai and Oba) uses a static permittivity of 13.2 to 16.0 by axis. Of two sites it is on the one that is lowest at a charge of −2, by 0.25 eV in PBEsol. Its other charges were started only there, and on another site its levels may differ.", "VASP then ran HSE06 on two of the defect's structures and on the perfect cell, with the atoms held. Those are the states that were stable in r²SCAN or might become so, and the hybrid hasn't tested any other charge. The valence-band top is the perfect cell's highest level, moved by r²SCAN's step from its k-point to the true top, and the gap of 2.1 eV is HSE06's by our DFT code.", "As the Fermi level rises through the gap, the defect's charge seems to go from 0 to −1, then −2. (0/−1) isn't settled: at a charge of 0, a further hole may well be held like the one before it, but this method can't show by how much. (−1/−2) isn't settled: at a charge of −1, no state was found that holds its hole, but with a calculated band mass of 1.7 free-electron masses that would be bound too tightly for a hydrogen-like model. It isn't known whether the defect can turn positive.", "Counting from the valence-band top, the study from r²SCAN's energies, in the same gap, has (0/−1) not settled; (−1/−2) not settled. Not all of that study's levels are settled.", "At a charge of −2, its 9 nearest O (at first 2.46 to 2.76 Å away) move about 0.15 Å outwards.", "In HSE06 some of the charge is in a band at a charge of −1, so that state is left out.", "These further numbers aren't settled. A state at a charge of −1 isn't counted, since some of the charge is in a band. If it is counted, then by HSE06's own states, at −1 and −2, (−1/−2) lies 0.15 eV above the valence-band top. The energy of so spread a hole depends on the cell. At its one k-point, the perfect crystal's highest filled level lies 0.06 eV below the valence-band top, and the hole gains up to 0.07 eV by exchange with itself."], "on_the_method": {"known_error": "This sort of defect wasn't checked systematically, but donors' levels deeper than 0.1 eV were 0.3 eV from measured ones on average, and anion vacancies' 0.5 eV."}}, "run_times": {"this_property": ["Our DFT code, r²SCAN single point (16 atoms, 36 k-points): 10 s on 4 vCPUs (AMD EPYC).", "Our DFT code, HSE06 single point (16 atoms, 98 k-points): 77 s on 16 vCPUs (AMD EPYC).", "Our DFT code, r²SCAN single point with band energies (16 atoms, 98 k-points, bands at 4 k-points): 14 s on 4 vCPUs (AMD EPYC).", "Our DFT code, r²SCAN DFPT Γ-point phonons, permittivity and Born charges with their ground state (16 atoms, 98 k-points, further k-points of its own for the field's response): 64 s on 16 vCPUs (AMD EPYC).", "pydefect, finite-size charge corrections, 22 runs: 2 to 4 s each on 4 vCPUs (AMD EPYC), summing to 50 s.", "Its runs, timed or not, include those on the perfect crystal, and the semilocal search for the defect's structures."]}}